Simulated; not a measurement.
{"formula": "GeAsSe", "space_group": "Pnna", "property": "shifts of the vibrations at Γ with pressure", "method": {"name": "harmonic modes at Γ, from force constants by displacements in r²SCAN+rVV10, in cells with 2% less and more volume, with the shape and atoms relaxed", "program": "The DFT code, with our own scripts for the modes and their slopes", "known_error": "In our tests on 14 insulators without moments, half of 62 measured slopes, all under 10 cm⁻¹ per GPa, were met within 0.4, and nine in ten within 1.1."}, "notes": ["A Grüneisen parameter is −d ln ν/d ln V, and a slope is that times the frequency over the bulk modulus, both at zero pressure and 0 K.", "Under 50 cm⁻¹ neither a Grüneisen parameter nor a slope counts as a value, since a small error in the forces can change them much.", "In our tests, two codes' Grüneisen parameters differed by up to 0.15 for lines above 170 cm⁻¹, and mostly by up to 0.4 for those from 90 to 150, and none under 90 was compared. For a line near 90 cm⁻¹ that pressure softens fast, they were −5.9 and −4.4.", "Polar modes are taken at their transverse frequencies.", "The remaining notes are on the crystal's structure and ground state.", "The gap in r²SCAN+rVV10 is typically 20 to 30% too narrow, by our tests."], "values": {"highest_mode_slope_cm-1_per_GPa": 2.9, "highest_mode_gruneisen_parameter": 0.2, "least_gruneisen_parameter_of_modes_from_50_cm-1": -0.2, "modes": [{"frequency_cm-1": 26, "symmetry": "B2g", "allowed_in": "Raman", "gruneisen_parameter": null, "slope_cm-1_per_GPa": null, "kinetic_energy_and_motion": "Se 46%, Ge 32%, As 22%"}, {"frequency_cm-1": 33, "symmetry": "B3g", "allowed_in": "Raman", "gruneisen_parameter": null, "slope_cm-1_per_GPa": null, "kinetic_energy_and_motion": "As 35%, Ge 35%, Se 30%"}, {"frequency_cm-1": 41, "symmetry": "B2u", "allowed_in": "infrared", "gruneisen_parameter": null, "slope_cm-1_per_GPa": null, "kinetic_energy_and_motion": "Se 51%, As 32%, Ge 17%"}, {"frequency_cm-1": 43, "symmetry": "B2g", "allowed_in": "Raman", "gruneisen_parameter": null, "slope_cm-1_per_GPa": null, "kinetic_energy_and_motion": "As 42%, Se 38%, Ge 20%"}, {"frequency_cm-1": 43, "symmetry": "B1g", "allowed_in": "Raman", "gruneisen_parameter": null, "slope_cm-1_per_GPa": null, "kinetic_energy_and_motion": "As 34%, Se 33%, Ge 33%"}, {"frequency_cm-1": 52, "symmetry": "Ag", "allowed_in": "Raman", "gruneisen_parameter": 0.8, "slope_cm-1_per_GPa": 1.8, "kinetic_energy_and_motion": "Se 34%, As 34%, Ge 32%"}, {"frequency_cm-1": 53, "symmetry": "Au", "allowed_in": "neither Raman nor infrared", "gruneisen_parameter": 1.0, "slope_cm-1_per_GPa": 2.3, "kinetic_energy_and_motion": "Se 34%, As 34%, Ge 32%"}, {"frequency_cm-1": 62, "symmetry": "B1g", "allowed_in": "Raman", "gruneisen_parameter": 0.3, "slope_cm-1_per_GPa": 0.8, "kinetic_energy_and_motion": "Se 97%"}, {"frequency_cm-1": 62, "symmetry": "B2u", "allowed_in": "infrared", "gruneisen_parameter": -0.2, "slope_cm-1_per_GPa": -0.5, "kinetic_energy_and_motion": "Se 63%, Ge 26%"}, {"frequency_cm-1": 66, "symmetry": "B1u", "allowed_in": "infrared", "gruneisen_parameter": 0.2, "slope_cm-1_per_GPa": 0.7, "kinetic_energy_and_motion": "Se 91%"}, {"frequency_cm-1": 75, "symmetry": "B2g", "allowed_in": "Raman", "gruneisen_parameter": 1.3, "slope_cm-1_per_GPa": 4.3, "kinetic_energy_and_motion": "Se 62%, Ge 26%"}, {"frequency_cm-1": 78, "symmetry": "Ag", "allowed_in": "Raman", "gruneisen_parameter": 0.0, "slope_cm-1_per_GPa": 0.0, "kinetic_energy_and_motion": "Se 82%"}, {"frequency_cm-1": 82, "symmetry": "B3u", "allowed_in": "infrared", "gruneisen_parameter": 0.0, "slope_cm-1_per_GPa": 0.0, "kinetic_energy_and_motion": "Se 83%"}, {"frequency_cm-1": 85, "symmetry": "B3g", "allowed_in": "Raman", "gruneisen_parameter": 0.2, "slope_cm-1_per_GPa": 0.7, "kinetic_energy_and_motion": "Se 77%, Ge 17%"}, {"frequency_cm-1": 86, "symmetry": "B2u", "allowed_in": "infrared", "gruneisen_parameter": -0.2, "slope_cm-1_per_GPa": -0.7, "kinetic_energy_and_motion": "As 57%, Ge 25%, Se 18%"}, {"frequency_cm-1": 87, "symmetry": "Au", "allowed_in": "neither Raman nor infrared", "gruneisen_parameter": 0.9, "slope_cm-1_per_GPa": 3.5, "kinetic_energy_and_motion": "Se 77%, Ge 16%"}, {"frequency_cm-1": 87, "symmetry": "B1g", "allowed_in": "Raman", "gruneisen_parameter": 0.2, "slope_cm-1_per_GPa": 0.8, "kinetic_energy_and_motion": "Ge 48%, Se 36%, As 16%"}, {"frequency_cm-1": 88, "symmetry": "B1u", "allowed_in": "infrared", "gruneisen_parameter": 0.4, "slope_cm-1_per_GPa": 1.4, "kinetic_energy_and_motion": "Ge 47%, Se 37%, As 16%"}, {"frequency_cm-1": 89, "symmetry": "B2g", "allowed_in": "Raman", "gruneisen_parameter": 0.1, "slope_cm-1_per_GPa": 0.3, "kinetic_energy_and_motion": "As 53%, Ge 26%, Se 21%"}, {"frequency_cm-1": 103, "symmetry": "B3u", "allowed_in": "infrared", "gruneisen_parameter": -0.1, "slope_cm-1_per_GPa": -0.6, "kinetic_energy_and_motion": "As 69%, Ge 20%"}, {"frequency_cm-1": 104, "symmetry": "B3g", "allowed_in": "Raman", "gruneisen_parameter": -0.1, "slope_cm-1_per_GPa": -0.4, "kinetic_energy_and_motion": "As 72%, Ge 17%"}, {"frequency_cm-1": 111, "symmetry": "B3g", "allowed_in": "Raman", "gruneisen_parameter": 0.3, "slope_cm-1_per_GPa": 1.4, "kinetic_energy_and_motion": "Se 42%, Ge 32%, As 26%"}, {"frequency_cm-1": 113, "symmetry": "B3u", "allowed_in": "infrared", "gruneisen_parameter": 0.5, "slope_cm-1_per_GPa": 2.3, "kinetic_energy_and_motion": "Ge 35%, As 34%, Se 31%"}, {"frequency_cm-1": 115, "symmetry": "Au", "allowed_in": "neither Raman nor infrared", "gruneisen_parameter": 0.1, "slope_cm-1_per_GPa": 0.6, "kinetic_energy_and_motion": "Se 47%, Ge 35%, As 18%"}, {"frequency_cm-1": 117, "symmetry": "Ag", "allowed_in": "Raman", "gruneisen_parameter": 0.4, "slope_cm-1_per_GPa": 1.9, "kinetic_energy_and_motion": "Se 45%, Ge 36%, As 19%"}, {"frequency_cm-1": 128, "symmetry": "B2g", "allowed_in": "Raman", "gruneisen_parameter": -0.1, "slope_cm-1_per_GPa": -0.4, "kinetic_energy_and_motion": "Se 45%, Ge 36%, As 19%"}, {"frequency_cm-1": 130, "symmetry": "B2u", "allowed_in": "infrared", "gruneisen_parameter": 0.0, "slope_cm-1_per_GPa": -0.1, "kinetic_energy_and_motion": "Se 44%, Ge 33%, As 23%"}, {"frequency_cm-1": 130, "symmetry": "B1u", "allowed_in": "infrared", "gruneisen_parameter": -0.2, "slope_cm-1_per_GPa": -1.4, "kinetic_energy_and_motion": "Ge 41%, As 37%, Se 22%"}, {"frequency_cm-1": 138, "symmetry": "B1g", "allowed_in": "Raman", "gruneisen_parameter": 0.2, "slope_cm-1_per_GPa": 1.1, "kinetic_energy_and_motion": "Ge 40%, As 39%, Se 21%"}, {"frequency_cm-1": 145, "symmetry": "B3u", "allowed_in": "infrared", "gruneisen_parameter": 0.0, "slope_cm-1_per_GPa": -0.1, "kinetic_energy_and_motion": "As 46%, Se 29%, Ge 25%"}, {"frequency_cm-1": 148, "symmetry": "B3g", "allowed_in": "Raman", "gruneisen_parameter": 0.1, "slope_cm-1_per_GPa": 0.5, "kinetic_energy_and_motion": "As 43%, Se 33%, Ge 24%"}, {"frequency_cm-1": 149, "symmetry": "B2g", "allowed_in": "Raman", "gruneisen_parameter": -0.1, "slope_cm-1_per_GPa": -0.6, "kinetic_energy_and_motion": "As 69%, Ge 25%"}, {"frequency_cm-1": 152, "symmetry": "B2u", "allowed_in": "infrared", "gruneisen_parameter": 0.0, "slope_cm-1_per_GPa": 0.2, "kinetic_energy_and_motion": "As 64%, Ge 26%"}, {"frequency_cm-1": 184, "symmetry": "B3g", "allowed_in": "Raman", "gruneisen_parameter": 0.33, "slope_cm-1_per_GPa": 2.7, "kinetic_energy_and_motion": "As 61%, Se 36%"}, {"frequency_cm-1": 185, "symmetry": "B3u", "allowed_in": "infrared", "gruneisen_parameter": 0.3, "slope_cm-1_per_GPa": 2.5, "kinetic_energy_and_motion": "As 57%, Se 41%"}, {"frequency_cm-1": 186, "symmetry": "B1g", "allowed_in": "Raman", "gruneisen_parameter": 0.33, "slope_cm-1_per_GPa": 2.7, "kinetic_energy_and_motion": "As 56%, Se 42%"}, {"frequency_cm-1": 186, "symmetry": "B1u", "allowed_in": "infrared", "gruneisen_parameter": 0.4, "slope_cm-1_per_GPa": 3.3, "kinetic_energy_and_motion": "As 55%, Se 42%"}, {"frequency_cm-1": 190, "symmetry": "Au", "allowed_in": "neither Raman nor infrared", "gruneisen_parameter": 0.26, "slope_cm-1_per_GPa": 2.1, "kinetic_energy_and_motion": "As 60%, Se 35%"}, {"frequency_cm-1": 193, "symmetry": "Ag", "allowed_in": "Raman", "gruneisen_parameter": 0.45, "slope_cm-1_per_GPa": 3.8, "kinetic_energy_and_motion": "As 61%, Se 34%"}, {"frequency_cm-1": 210, "symmetry": "Ag", "allowed_in": "Raman", "gruneisen_parameter": 0.4, "slope_cm-1_per_GPa": 3.7, "kinetic_energy_and_motion": "As 52%, Se 47%"}, {"frequency_cm-1": 210, "symmetry": "Au", "allowed_in": "neither Raman nor infrared", "gruneisen_parameter": 0.4, "slope_cm-1_per_GPa": 3.7, "kinetic_energy_and_motion": "As 54%, Se 46%"}, {"frequency_cm-1": 227, "symmetry": "B1u", "allowed_in": "infrared", "gruneisen_parameter": 0.18, "slope_cm-1_per_GPa": 1.8, "kinetic_energy_and_motion": "As 96%"}, {"frequency_cm-1": 227, "symmetry": "B1g", "allowed_in": "Raman", "gruneisen_parameter": 0.18, "slope_cm-1_per_GPa": 1.8, "kinetic_energy_and_motion": "As 96%"}, {"frequency_cm-1": 229, "symmetry": "Ag", "allowed_in": "Raman", "gruneisen_parameter": 0.23, "slope_cm-1_per_GPa": 2.3, "kinetic_energy_and_motion": "As 96%"}, {"frequency_cm-1": 229, "symmetry": "Au", "allowed_in": "neither Raman nor infrared", "gruneisen_parameter": 0.26, "slope_cm-1_per_GPa": 2.6, "kinetic_energy_and_motion": "As 94%"}, {"frequency_cm-1": 234, "symmetry": "B2u", "allowed_in": "infrared", "gruneisen_parameter": 0.49, "slope_cm-1_per_GPa": 5.1, "kinetic_energy_and_motion": "Ge 54%, As 44%; stretches Ge–As"}, {"frequency_cm-1": 234, "symmetry": "B2g", "allowed_in": "Raman", "gruneisen_parameter": 0.49, "slope_cm-1_per_GPa": 5.0, "kinetic_energy_and_motion": "Ge 54%, As 45%; stretches Ge–As"}, {"frequency_cm-1": 237, "symmetry": "B3u", "allowed_in": "infrared", "gruneisen_parameter": 0.49, "slope_cm-1_per_GPa": 5.1, "kinetic_energy_and_motion": "Ge 53%, As 47%; stretches Ge–As"}, {"frequency_cm-1": 238, "symmetry": "B3g", "allowed_in": "Raman", "gruneisen_parameter": 0.54, "slope_cm-1_per_GPa": 5.8, "kinetic_energy_and_motion": "Ge 53%, As 47%; stretches Ge–As"}, {"frequency_cm-1": 247, "symmetry": "B2u", "allowed_in": "infrared", "gruneisen_parameter": 0.28, "slope_cm-1_per_GPa": 3.1, "kinetic_energy_and_motion": "Ge 57%, Se 35%; stretches Ge–Se"}, {"frequency_cm-1": 249, "symmetry": "B2g", "allowed_in": "Raman", "gruneisen_parameter": 0.36, "slope_cm-1_per_GPa": 3.9, "kinetic_energy_and_motion": "Ge 55%, Se 36%; stretches Ge–Se"}, {"frequency_cm-1": 250, "symmetry": "B3u", "allowed_in": "infrared", "gruneisen_parameter": 0.36, "slope_cm-1_per_GPa": 4.0, "kinetic_energy_and_motion": "Ge 56%, Se 34%; stretches Ge–Se"}, {"frequency_cm-1": 253, "symmetry": "B3g", "allowed_in": "Raman", "gruneisen_parameter": 0.44, "slope_cm-1_per_GPa": 4.9, "kinetic_energy_and_motion": "Ge 55%, Se 36%; stretches Ge–Se"}, {"frequency_cm-1": 258, "symmetry": "B1u", "allowed_in": "infrared", "gruneisen_parameter": 0.27, "slope_cm-1_per_GPa": 3.1, "kinetic_energy_and_motion": "Ge 55%, Se 34%; stretches Ge–Se"}, {"frequency_cm-1": 260, "symmetry": "B1g", "allowed_in": "Raman", "gruneisen_parameter": 0.24, "slope_cm-1_per_GPa": 2.8, "kinetic_energy_and_motion": "Ge 59%, Se 31%; stretches Ge–Se"}, {"frequency_cm-1": 265, "symmetry": "Au", "allowed_in": "neither Raman nor infrared", "gruneisen_parameter": 0.31, "slope_cm-1_per_GPa": 3.6, "kinetic_energy_and_motion": "Ge 51%, Se 29%, As 20%; stretches Ge–Se"}, {"frequency_cm-1": 267, "symmetry": "Ag", "allowed_in": "Raman", "gruneisen_parameter": 0.34, "slope_cm-1_per_GPa": 4.0, "kinetic_energy_and_motion": "Ge 51%, Se 27%, As 23%; stretches Ge–Se and Ge–As"}, {"frequency_cm-1": 269, "symmetry": "B2u", "allowed_in": "infrared", "gruneisen_parameter": 0.44, "slope_cm-1_per_GPa": 5.2, "kinetic_energy_and_motion": "Ge 64%, As 26%; stretches Ge–As"}, {"frequency_cm-1": 269, "symmetry": "B2g", "allowed_in": "Raman", "gruneisen_parameter": 0.43, "slope_cm-1_per_GPa": 5.2, "kinetic_energy_and_motion": "Ge 62%, As 25%; stretches Ge–As"}, {"frequency_cm-1": 279, "symmetry": "B1u", "allowed_in": "infrared", "gruneisen_parameter": 0.46, "slope_cm-1_per_GPa": 5.6, "kinetic_energy_and_motion": "Ge 51%, As 37%; stretches Ge–As"}, {"frequency_cm-1": 279, "symmetry": "B1g", "allowed_in": "Raman", "gruneisen_parameter": 0.45, "slope_cm-1_per_GPa": 5.5, "kinetic_energy_and_motion": "Ge 51%, As 37%; stretches Ge–As"}, {"frequency_cm-1": 283, "symmetry": "Ag", "allowed_in": "Raman", "gruneisen_parameter": 0.34, "slope_cm-1_per_GPa": 4.3, "kinetic_energy_and_motion": "Ge 62%, Se 27%; stretches Ge–Se and Ge–As"}, {"frequency_cm-1": 284, "symmetry": "Au", "allowed_in": "neither Raman nor infrared", "gruneisen_parameter": 0.38, "slope_cm-1_per_GPa": 4.7, "kinetic_energy_and_motion": "Ge 61%, Se 26%; stretches Ge–Se and Ge–As"}, {"frequency_cm-1": 284, "symmetry": "B3g", "allowed_in": "Raman", "gruneisen_parameter": 0.22, "slope_cm-1_per_GPa": 2.8, "kinetic_energy_and_motion": "Ge 63%, Se 36%; stretches Ge–Se"}, {"frequency_cm-1": 285, "symmetry": "B3u", "allowed_in": "infrared", "gruneisen_parameter": 0.22, "slope_cm-1_per_GPa": 2.8, "kinetic_energy_and_motion": "Ge 63%, Se 35%; stretches Ge–Se"}, {"frequency_cm-1": 291, "symmetry": "B2g", "allowed_in": "Raman", "gruneisen_parameter": 0.2, "slope_cm-1_per_GPa": 2.6, "kinetic_energy_and_motion": "Ge 64%, Se 33%; stretches Ge–Se"}, {"frequency_cm-1": 293, "symmetry": "B2u", "allowed_in": "infrared", "gruneisen_parameter": 0.2, "slope_cm-1_per_GPa": 2.5, "kinetic_energy_and_motion": "Ge 65%, Se 32%; stretches Ge–Se"}, {"frequency_cm-1": 320, "symmetry": "B1u", "allowed_in": "infrared", "gruneisen_parameter": 0.21, "slope_cm-1_per_GPa": 3.0, "kinetic_energy_and_motion": "Ge 66%, Se 24%; stretches Ge–Se and Ge–As"}, {"frequency_cm-1": 323, "symmetry": "B1g", "allowed_in": "Raman", "gruneisen_parameter": 0.2, "slope_cm-1_per_GPa": 2.9, "kinetic_energy_and_motion": "Ge 65%, Se 24%; stretches Ge–Se and Ge–As"}], "bulk_modulus_GPa": 23, "percent_change_of_axes_for_1_percent_of_volume": {"a": 0.07, "b": 0.16, "c": 0.77}}, "structure": {"cell": {"a": 5.085, "b": 10.188, "c": 11.907}, "sites": [["Ge", "4c", 0.25, 0, 0.2343], ["Ge", "4d", 0.7052, 0.25, 0.25], ["As", "8e", 0.0785, 0.5855, 0.8688], ["Se", "8e", 0.0716, 0.6566, 0.39]], "relaxed_in": "r²SCAN+rVV10", "starting_structure": "a measured one from the Crystallography Open Database"}, "ground_state": {"method": "r²SCAN+rVV10", "program": "dft", "energy_above_hull_meV_per_atom": 0, "magnetic_order": "none"}, "notes_on_the_results": {"notes": ["A separate calculation of its harmonic spectrum, by frozen waves, found no imaginary mode at its own wavevectors."]}, "run_times": {"this_property": ["r²SCAN+rVV10 relaxation in a fixed cell, 6 runs (24 atoms, 72 k-points): from 16 s (1 step) to 62 s (5 steps) on 16 vCPUs (AMD EPYC), summing to 4.1 min.", "r²SCAN+rVV10 finite-difference Γ-point phonons with their ground state, 3 runs (24 atoms, 36 k-points): 5.0 to 5.9 min each on 16 vCPUs (AMD EPYC), summing to 17 min.", "Together these used 5.5 vCPU-hours."]}}